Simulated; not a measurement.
{"what": "Decomposition of CHCCHCCCHCHO in the gas", "formula": "C7H4O", "about": "The first step by which one uncharged molecule falls into two, in the gas, which competes with atomic layer deposition. Routes of several steps, chains of radicals, reactions between molecules and those on surfaces weren't searched, and any of them can be far faster. The molecule is a precursor, a co-reactant or a possible by-product of a cycle that deposits a conductor, and may never have been made. Formulas show which atoms are joined, and no multiple bonds.", "method": {"program": "The DFT code, in Gaussian basis sets, with all electrons and scalar relativity (X2C), but for the values that are marked as in plane waves.", "search": "The learned potential OrbMol-v2 searched each species' shapes, conformers and spins. It also ranked the breaking of every bond outside a ring, and the usual eliminations, in which an atom or group moves through a ring of up to six to another that then leaves. It sought the saddles of up to six with low products. DFT followed the loss of each ligand from a metal, and what the potential found likeliest of the rest. Retro-ene steps, those that break two bonds of a ring, and most within one alkyl group weren't searched.", "structures": "The lowest few forms of each low spin, and the saddles, were relaxed in PBE0-D3(BJ), which also gave the harmonic vibrations. That used x2c-TZVPPall on C and H, and the energies' basis on other atoms.", "energies": "Single points on those structures, each with a search for lower electronic states, in x2c-TZVPPall (quadruple zeta from K on) with added diffuse functions, and with no counterpoise correction. Open shells are unrestricted, and so is a singlet where that lowers it. Each species has the spin that is lowest in ωB97M-V, which is the main method, and a saddle has the molecule's. ωB97M(2) is a double hybrid, which can fail badly for a partly filled d shell.", "CCSD(T)": "On restricted Hartree–Fock orbitals, in x2c-TZVPPall, plus MP2's change on going to x2c-QZVPPall with added diffuse functions. Hf to Hg instead have cc-pwCVTZ-PP and cc-pwCVQZ-PP, with core potentials. The valence is correlated, with any shells just under it. It isn't extrapolated to a complete basis.", "plane_waves": "Four functionals that are used on metals' surfaces are shown for comparison, and enter no rate. They are PAW single points on the same structures and spins, with 10 Å or more between periodic images, and cutoffs centred on 510 or 570 eV. RPBE has no dispersion, and optB88-vdW is close kin to rev-vdW-DF2, so their agreement shows little.", "thermal_terms": "An ideal gas of rigid rotors with unscaled harmonic vibrations, in one conformer. The entropy of modes under about 100 cm⁻¹ is damped by Grimme's formula. All the methods share these terms, and the spin–orbit shift.", "charges_and_bond_orders": "Intrinsic charges come from the DFT code's own form of intrinsic atomic orbitals, and bond orders are Wiberg–Mayer indices in similar orbitals.", "rates": "A channel with a saddle has transition-state theory's rate, with no tunnelling. One without is a rough ceiling, as no path was calculated: the equilibrium constant, times the rate at which its products would rejoin at every collision of hard spheres 5 Å across. That ceiling and kT/h cap every channel. A barrier to rejoining, a change of spin or the need to line up can make the real rate lower by powers of ten. Each is then slowed to 100 Pa of N2 by Lindemann and Hinshelwood's formula, with strong collisions and harmonic states. They're forward rates alone, and an error of 10 kJ/mol changes one 8-fold at 300 °C. The shared entropies' error can be tenfold too, and isn't in the spread."}, "check_against_measurements": "On 36 measured main-group bond enthalpies (nearly all to H, halogens or alkyls, and none of them to Ga or In), ωB97M-V is off by a mean of 10 kJ/mol (3.1%), and passes the marks that were set beforehand. Those had too few cases like this molecule's fastest channel to check it. Against 5 measured rates of silanes' and aluminium alkyls' eliminations at high pressure, the rates were off by a mean factor of 18.1 in ωB97M-V, 19.8 in PBE0-D3(BJ) and 86.0 in r²SCAN-D4. As free-energy barriers, in ωB97M-V, 8 differences between them of over 0.2 eV (0.68 on average) were 29% off, and 100% had the right sign. So ωB97M-V missed our pass mark (tenfold, with differences under 50% off and 85% right in sign). No transition metal's rate was checked, nor the slowing at low pressure.", "searched": {"starts_of_the_molecule": 48, "channels_ranked_by_the_learned_potential": 11, "saddles_sought": 0, "saddles_that_it_found": 0}, "doubts": ["A molecule with a ring or a multiple bond often falls apart fastest by a shift of hydrogen, a retro-ene step or its ring's opening, which the total lacks."], "channels": [{"reaction": "CHCCHCCCHCHO → CHCCHCCCH + HCO", "how": "a covalent bond breaks", "products_less_the_molecule": {"enthalpy_at_298_K_kJ_per_mol": {"ωB97M-V": 333.5, "PBE0-D3(BJ)": 339.2, "r²SCAN-D4": 323.7, "ωB97M(2)": 336.5, "CCSD(T)": 333.7}, "agreement": "They agree on its sign, and span 15 kJ/mol, or 5% of ωB97M-V's.", "the_same_in_plane_waves": {"rev-vdW-DF2": 337.4, "r²SCAN+rVV10": 325.1, "optB88-vdW": 331.3, "RPBE": 311.2}, "PBE0-D3(BJ)_entropy_at_298_K_and_1_bar_J_per_mol_K": 192}, "ceiling_on_the_forward_rate_at_300_°C": {"log10_per_s_in_100_Pa_of_N2": {"ωB97M-V": -10.3, "PBE0-D3(BJ)": -10.8, "r²SCAN-D4": -9.4, "ωB97M(2)": -10.6, "CCSD(T)": -10.3}, "in_ωB97M-V": {"at_high_pressure": {"log10_per_s": -10.3, "Arrhenius_energy_kJ_per_mol": 334, "log10_of_the_prefactor_per_s": 20.1}, "log10_of_the_share_of_10_Pa_of_this_reactant_that_this_step_alone_would_split_at_equilibrium": -8.1}}}, {"reaction": "CHCCHCCCHCHO → CHCCHCCCHCO + H", "how": "a covalent bond breaks", "products_less_the_molecule": {"enthalpy_at_298_K_kJ_per_mol": {"ωB97M-V": 299.4, "PBE0-D3(BJ)": 292.2, "r²SCAN-D4": 292.2, "ωB97M(2)": 303.4, "CCSD(T)": 316.1}, "agreement": "They agree on its sign, and span 24 kJ/mol, or 8% of ωB97M-V's.", "the_same_in_plane_waves": {"rev-vdW-DF2": 310.2, "r²SCAN+rVV10": 292.7, "optB88-vdW": 309.0, "RPBE": 288.3}, "PBE0-D3(BJ)_entropy_at_298_K_and_1_bar_J_per_mol_K": 122}, "ceiling_on_the_forward_rate_at_300_°C": {"log10_per_s_in_100_Pa_of_N2": {"ωB97M-V": -10.2, "PBE0-D3(BJ)": -9.6, "r²SCAN-D4": -9.6, "ωB97M(2)": -10.6, "CCSD(T)": -11.8}, "in_ωB97M-V": {"at_high_pressure": {"log10_per_s": -10.2, "Arrhenius_energy_kJ_per_mol": 301, "log10_of_the_prefactor_per_s": 17.2}, "log10_of_the_share_of_10_Pa_of_this_reactant_that_this_step_alone_would_split_at_equilibrium": -8.4}}}], "these_channels_together": {"conditions": "10 Pa of the vapour in 100 Pa of N2. In ωB97M-V at 300 °C the fastest is CHCCHCCCHCHO → CHCCHCCCHCO + H, which has only a ceiling. It's for single molecules, with no oligomer counted.", "fastest_of_them_at_300_°C": {"ωB97M-V": "CHCCHCCCHCHO → CHCCHCCCHCO + H", "PBE0-D3(BJ)": "CHCCHCCCHCHO → CHCCHCCCHCO + H", "r²SCAN-D4": "CHCCHCCCHCHO → CHCCHCCCH + HCO", "ωB97M(2)": "CHCCHCCCHCHO → CHCCHCCCHCO + H", "CCSD(T)": "CHCCHCCCHCHO → CHCCHCCCH + HCO"}, "log10_of_the_ceiling_on_the_forward_rate_per_s": {"100 °C": {"ωB97M-V": -24.9, "PBE0-D3(BJ)": -23.9, "r²SCAN-D4": -23.9, "ωB97M(2)": -25.4, "CCSD(T)": -26.5}, "200 °C": {"ωB97M-V": -15.9, "PBE0-D3(BJ)": -15.2, "r²SCAN-D4": -15.1, "ωB97M(2)": -16.4, "CCSD(T)": -16.7}, "300 °C": {"ωB97M-V": -10.0, "PBE0-D3(BJ)": -9.6, "r²SCAN-D4": -9.2, "ωB97M(2)": -10.3, "CCSD(T)": -10.3}, "400 °C": {"ωB97M-V": -5.6, "PBE0-D3(BJ)": -5.5, "r²SCAN-D4": -4.9, "ωB97M(2)": -5.9, "CCSD(T)": -5.8}}, "spread_across_methods_in_powers_of_ten": {"100 °C": 2.7, "200 °C": 1.6, "300 °C": 1.1, "400 °C": 1.0}, "°C_at_which_the_ceiling_on_the_forward_rate_reaches_0.01_per_s": {"ωB97M-V": 515, "PBE0-D3(BJ)": 515, "r²SCAN-D4": 495, "ωB97M(2)": 525, "CCSD(T)": 520}, "°C_at_which_CHCCHCCCHCHO → CHCCHCCCHCO + H_alone_would_split_1%_of_10_Pa_of_its_reactant_at_equilibrium": {"ωB97M-V": 785, "PBE0-D3(BJ)": 760, "r²SCAN-D4": 760, "ωB97M(2)": 800, "CCSD(T)": "over 800"}}, "species": [{"species": "CHCCHCCCHCHO", "spin_in_ωB97M-V": "singlet", "in_PBE0-D3(BJ)": {"bond_lengths_Å": {"C–H": [1.06, 1.08, 1.09, 1.11], "C–C": [1.2, 1.25, 1.32, 1.41, 1.47], "C–O": [1.21]}, "dipole_moment_D": 4.04, "highest_filled_level_eV": -7.32, "orbital_gap_eV": 4.09, "zero_point_energy_kJ_per_mol": 211.8, "entropy_at_298_K_J_per_mol_K": 369, "atoms_Å": "C 0.000 0.000 0.000; H 0.902 -0.035 -0.564; C -1.020 0.052 0.637; C -2.212 0.069 1.386; H -2.600 -0.889 1.726; C -2.875 1.173 1.691; C -3.526 2.201 1.998; C -4.173 3.316 2.293; H -5.091 3.306 2.872; C -3.671 4.619 1.845; H -2.733 4.581 1.258; O -4.225 5.661 2.089"}}, {"species": "CHCCHCCCHCO", "spin_in_ωB97M-V": "doublet", "in_PBE0-D3(BJ)": {"bond_lengths_Å": {"C–H": [1.06, 1.08], "C–C": [1.21, 1.22, 1.33, 1.37, 1.39, 1.4], "C–O": [1.15]}, "atoms_Å": "C 0.000 0.000 0.000; H 0.040 0.981 0.408; C -0.040 -1.119 -0.462; C -0.111 -2.396 -1.002; H -1.020 -2.688 -1.518; C 0.911 -3.308 -0.915; C 1.810 -4.132 -0.847; C 2.832 -5.080 -0.773; H 2.736 -6.069 -1.209; C 3.983 -4.822 -0.164; O 4.985 -4.615 0.360"}}, {"species": "H", "spin_in_ωB97M-V": "doublet"}, {"species": "CHCCHCCCH", "spin_in_ωB97M-V": "doublet", "in_PBE0-D3(BJ)": {"bond_lengths_Å": {"C–H": [1.06, 1.09], "C–C": [1.2, 1.23, 1.31, 1.42]}, "atoms_Å": "C 0.000 0.000 0.000; H 0.328 0.874 -0.509; C -0.382 -1.010 0.591; C -0.810 -2.067 1.237; C -1.135 -3.209 1.802; H -0.614 -4.121 1.503; C -2.134 -3.349 2.794; C -2.977 -3.505 3.638; H -3.724 -3.633 4.384"}}, {"species": "HCO", "spin_in_ωB97M-V": "doublet", "in_PBE0-D3(BJ)": {"bond_lengths_Å": {"C–H": [1.12], "C–O": [1.17]}, "atoms_Å": "C 0.000 0.000 0.000; H 0.622 0.402 -0.844; O -0.229 -1.132 0.178"}}], "relaxed_again_in_plane_waves": {"method": "From the same search, relaxed in rev-vdW-DF2 with the spin held, and with vibrations by finite differences. Its entropy is harmonic, at 1 bar, with softer modes raised to 50 cm⁻¹.", "species": [{"species": "CHCCHCCCHCHO", "in_rev-vdW-DF2": {"spin": "singlet", "entropy_at_298_K_J_per_mol_K": 380, "wavenumbers_cm⁻¹_(imaginary_as_negative)": "54 105 143 161 242 299 400 433 446 532 605 609 630 755 837 891 967 1036 1082 1203 1298 1369 1598 1669 2094 2145 2808 3018 3064 3381"}}]}, "run_times": ["search over shapes, conformers and spins, with the learned potential OrbMol-v2, 4 runs (3 to 12 atoms): 11 to 59 s each on 4 vCPUs (AMD EPYC, Intel Xeon).", "rev-vdW-DF2 relaxations and vibrations in plane waves, in the DFT code, in which at least one calculation stopped for want of memory (12 atoms): 513 s on 8 vCPUs (Intel Xeon).", "rev-vdW-DF2 relaxations and vibrations in plane waves, in the DFT code (12 atoms): 978 s on 16 vCPUs (AMD EPYC).", "single points in four functionals in plane waves, in the DFT code, in which at least one calculation stopped for want of memory, 2 runs (12 atoms): 101 to 250 s each on 8 vCPUs (Intel Xeon).", "single points in four functionals in plane waves, in the DFT code, 2 runs (12 atoms): 252 to 699 s each on 16 vCPUs (Intel Xeon).", "PBE0-D3(BJ) relaxations and vibrations, in the DFT code, 5 runs (1 to 12 atoms): 3 to 258 s each on 4 vCPUs (AMD EPYC, Intel Xeon).", "single points in four functionals, with PBE0's charges and bond orders, in the DFT code, 5 runs (1 to 12 atoms): 4 to 165 s each on 4 vCPUs (AMD EPYC, Intel Xeon).", "survey of the ways to fall apart, with the learned potential OrbMol-v2 (12 atoms): 34 s on 4 vCPUs (Intel Xeon).", "CCSD(T) in a triple-zeta basis, and MP2 in a quadruple-zeta one, in the DFT code, 2 runs (11 to 12 atoms): 48 to 205 s each on 16 vCPUs (AMD EPYC).", "single points in four functionals in plane waves, in the DFT code, 4 runs (1 to 11 atoms): 54 to 405 s each on 8 vCPUs (AMD EPYC, Intel Xeon).", "CCSD(T) in a triple-zeta basis, and MP2 in a quadruple-zeta one, in the DFT code, 2 runs (1 to 3 atoms): 2 to 5 s each on 4 vCPUs (AMD EPYC).", "CCSD(T) in a triple-zeta basis, and MP2 in a quadruple-zeta one, in the DFT code (9 atoms): 116 s on 8 vCPUs (AMD EPYC)."]}